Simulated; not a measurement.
{"series": "dissociative adsorption, as the face changes (reaction: H₂O(g) → OH* + H*; crystal: InAs; cover of the other sites: none)", "what_changes": "the face", "about": "These values are gathered from the members' own records, and the series may have further members that aren't given here. A pair of members is compared in the methods that have both. The methods disagree on it if two put it in opposite orders, each by more than any stated margin, and it's otherwise too close to tell if one is within that margin. Signs are counted likewise. A percentage is null where the mean size is within the margin. Agreement between methods doesn't show that they're right.", "quantities": [{"quantity": "the barrier from the lowest earlier minimum on the surface to the saddle, in eV", "methods_and_checks": ["Plane-wave PAW DFT on slabs in the DFT code, with no zero-point terms. A learned potential proposed the structures, r²SCAN+rVV10 converged them, and any other method is a single point on those. This sort of step missed our check against measurements. Against 3 measured activation energies of hydrides' and HCl's sticking on Si(001) and Ge(001), with zero-point terms added and the lowest of our mechanisms for each, r²SCAN+rVV10 was off by 0.33 eV on average (98% of their mean size), and too low in each. On the same structures the error was 0.26 eV (77%) in HSE06-D3(BJ), 0.21 eV (62%) in rev-vdW-DF2, 0.19 eV (57%) in RPBE. An apparent activation energy of sticking is only a rough measure of the saddle's energy from the gas. RPBE has no dispersion term, so can put a state that dispersion binds, as it does a large adsorbed molecule, far too high. The methods' agreement is therefore also counted without it."], "members": [{"member": "(001)-β2(2×4), at the two atoms of one dimer (bare As and bare As)", "note": "Its own record lists a doubt. ", "r²SCAN+rVV10": 2.75, "HSE06-D3(BJ)": 2.85, "rev-vdW-DF2": 2.33, "RPBE": 2.35}, {"member": "(110), at two bonded surface atoms (bare In and bare As)", "r²SCAN+rVV10": 1.59, "HSE06-D3(BJ)": 1.7, "rev-vdW-DF2": 1.48, "RPBE": 1.48, "ωB97M-V": 1.75}, {"member": "(111)B-2×2, at two atoms of one trimer (bare As and bare As)", "r²SCAN+rVV10": 1.47, "HSE06-D3(BJ)": 1.53, "rev-vdW-DF2": 1.28, "RPBE": 1.35}], "agreement": {"margin": 0.03, "all methods but RPBE": {"on_each_member's_sign": {"agree": 3, "disagree": 0}, "on_each_pair's_order": {"agree": 3, "disagree": 0}}, "all methods": {"on_each_member's_sign": {"agree": 3, "disagree": 0}, "on_each_pair's_order": {"agree": 3, "disagree": 0}}, "HSE06-D3(BJ) against r²SCAN+rVV10": {"on_each_member's_sign": {"agree": 3, "disagree": 0}, "on_each_pair's_order": {"agree": 3, "disagree": 0}, "mean_difference": 0.09, "mean_absolute_difference_as_percent_of_the_mean_size": 4.6, "mean_absolute_difference_in_changes_between_members_as_percent_of_their_mean_size": 3.9}, "rev-vdW-DF2 against r²SCAN+rVV10": {"on_each_member's_sign": {"agree": 3, "disagree": 0}, "on_each_pair's_order": {"agree": 3, "disagree": 0}, "mean_difference": -0.24, "mean_absolute_difference_as_percent_of_the_mean_size": 12.4, "mean_absolute_difference_in_changes_between_members_as_percent_of_their_mean_size": 24.2}, "RPBE against r²SCAN+rVV10": {"on_each_member's_sign": {"agree": 3, "disagree": 0}, "on_each_pair's_order": {"agree": 3, "disagree": 0}, "mean_difference": -0.21, "mean_absolute_difference_as_percent_of_the_mean_size": 10.8, "mean_absolute_difference_in_changes_between_members_as_percent_of_their_mean_size": 22.7}}}, {"quantity": "the largest rise on the whole way from the reactants to the products, any desorption included, in eV", "methods_and_checks": ["Plane-wave PAW DFT on slabs in the DFT code, with no zero-point terms. A learned potential proposed the structures, r²SCAN+rVV10 converged them, and any other method is a single point on those. This sort of step missed our check against measurements. Against 3 measured activation energies of hydrides' and HCl's sticking on Si(001) and Ge(001), with zero-point terms added and the lowest of our mechanisms for each, r²SCAN+rVV10 was off by 0.33 eV on average (98% of their mean size), and too low in each. On the same structures the error was 0.26 eV (77%) in HSE06-D3(BJ), 0.21 eV (62%) in rev-vdW-DF2, 0.19 eV (57%) in RPBE. An apparent activation energy of sticking is only a rough measure of the saddle's energy from the gas. RPBE has no dispersion term, so can put a state that dispersion binds, as it does a large adsorbed molecule, far too high. The methods' agreement is therefore also counted without it."], "members": [{"member": "(001)-β2(2×4), at the two atoms of one dimer (bare As and bare As)", "note": "Its own record lists a doubt. ", "r²SCAN+rVV10": 2.75, "HSE06-D3(BJ)": 2.85, "rev-vdW-DF2": 2.33, "RPBE": 2.35}, {"member": "(110), at two bonded surface atoms (bare In and bare As)", "r²SCAN+rVV10": 1.59, "HSE06-D3(BJ)": 1.7, "rev-vdW-DF2": 1.48, "RPBE": 1.48, "ωB97M-V": 1.75}, {"member": "(111)B-2×2, at two atoms of one trimer (bare As and bare As)", "r²SCAN+rVV10": 1.47, "HSE06-D3(BJ)": 1.53, "rev-vdW-DF2": 1.28, "RPBE": 1.45}], "agreement": {"margin": 0.03, "all methods but RPBE": {"on_each_member's_sign": {"agree": 3, "disagree": 0}, "on_each_pair's_order": {"agree": 3, "disagree": 0}}, "all methods": {"on_each_member's_sign": {"agree": 3, "disagree": 0}, "on_each_pair's_order": {"agree": 2, "disagree": 0, "too_close_to_tell": 1}}, "HSE06-D3(BJ) against r²SCAN+rVV10": {"on_each_member's_sign": {"agree": 3, "disagree": 0}, "on_each_pair's_order": {"agree": 3, "disagree": 0}, "mean_difference": 0.09, "mean_absolute_difference_as_percent_of_the_mean_size": 4.6, "mean_absolute_difference_in_changes_between_members_as_percent_of_their_mean_size": 3.9}, "rev-vdW-DF2 against r²SCAN+rVV10": {"on_each_member's_sign": {"agree": 3, "disagree": 0}, "on_each_pair's_order": {"agree": 3, "disagree": 0}, "mean_difference": -0.24, "mean_absolute_difference_as_percent_of_the_mean_size": 12.4, "mean_absolute_difference_in_changes_between_members_as_percent_of_their_mean_size": 24.2}, "RPBE against r²SCAN+rVV10": {"on_each_member's_sign": {"agree": 3, "disagree": 0}, "on_each_pair's_order": {"agree": 2, "disagree": 0, "too_close_to_tell": 1}, "mean_difference": -0.177, "mean_absolute_difference_as_percent_of_the_mean_size": 9.1, "mean_absolute_difference_in_changes_between_members_as_percent_of_their_mean_size": 29.7}}}, {"quantity": "the saddle's energy from the gas, in eV", "methods_and_checks": ["Plane-wave PAW DFT on slabs in the DFT code, with no zero-point terms. A learned potential proposed the structures, r²SCAN+rVV10 converged them, and any other method is a single point on those. This sort of step missed our check against measurements. Against 3 measured activation energies of hydrides' and HCl's sticking on Si(001) and Ge(001), with zero-point terms added and the lowest of our mechanisms for each, r²SCAN+rVV10 was off by 0.33 eV on average (98% of their mean size), and too low in each. On the same structures the error was 0.26 eV (77%) in HSE06-D3(BJ), 0.21 eV (62%) in rev-vdW-DF2, 0.19 eV (57%) in RPBE. An apparent activation energy of sticking is only a rough measure of the saddle's energy from the gas. RPBE has no dispersion term, so can put a state that dispersion binds, as it does a large adsorbed molecule, far too high. The methods' agreement is therefore also counted without it."], "members": [{"member": "(001)-β2(2×4), at the two atoms of one dimer (bare As and bare As)", "note": "Its own record lists a doubt. ", "r²SCAN+rVV10": 1.92, "HSE06-D3(BJ)": 2.08, "rev-vdW-DF2": 1.71, "RPBE": 2.07}, {"member": "(110), at two bonded surface atoms (bare In and bare As)", "r²SCAN+rVV10": 0.71, "HSE06-D3(BJ)": 0.88, "rev-vdW-DF2": 0.76, "RPBE": 1.08, "ωB97M-V": 0.91}, {"member": "(111)B-2×2, at two atoms of one trimer (bare As and bare As)", "r²SCAN+rVV10": 1.16, "HSE06-D3(BJ)": 1.24, "rev-vdW-DF2": 1.06, "RPBE": 1.45}], "agreement": {"margin": 0.03, "all methods but RPBE": {"on_each_member's_sign": {"agree": 3, "disagree": 0}, "on_each_pair's_order": {"agree": 3, "disagree": 0}}, "all methods": {"on_each_member's_sign": {"agree": 3, "disagree": 0}, "on_each_pair's_order": {"agree": 3, "disagree": 0}}, "HSE06-D3(BJ) against r²SCAN+rVV10": {"on_each_member's_sign": {"agree": 3, "disagree": 0}, "on_each_pair's_order": {"agree": 3, "disagree": 0}, "mean_difference": 0.137, "mean_absolute_difference_as_percent_of_the_mean_size": 10.8, "mean_absolute_difference_in_changes_between_members_as_percent_of_their_mean_size": 7.4}, "rev-vdW-DF2 against r²SCAN+rVV10": {"on_each_member's_sign": {"agree": 3, "disagree": 0}, "on_each_pair's_order": {"agree": 3, "disagree": 0}, "mean_difference": -0.0867, "mean_absolute_difference_as_percent_of_the_mean_size": 9.5, "mean_absolute_difference_in_changes_between_members_as_percent_of_their_mean_size": 21.5}, "RPBE against r²SCAN+rVV10": {"on_each_member's_sign": {"agree": 3, "disagree": 0}, "on_each_pair's_order": {"agree": 3, "disagree": 0}, "mean_difference": 0.27, "mean_absolute_difference_as_percent_of_the_mean_size": 21.4, "mean_absolute_difference_in_changes_between_members_as_percent_of_their_mean_size": 18.2}}}, {"quantity": "the adsorption energy, in eV", "methods_and_checks": ["Plane-wave PAW DFT on slabs in the DFT code, with no zero-point terms. A learned potential proposed the structures, r²SCAN+rVV10 converged them, and any other method is a single point on those. This sort of step missed our check against measurements. Against 3 measured activation energies of hydrides' and HCl's sticking on Si(001) and Ge(001), with zero-point terms added and the lowest of our mechanisms for each, r²SCAN+rVV10 was off by 0.33 eV on average (98% of their mean size), and too low in each. On the same structures the error was 0.26 eV (77%) in HSE06-D3(BJ), 0.21 eV (62%) in rev-vdW-DF2, 0.19 eV (57%) in RPBE. An apparent activation energy of sticking is only a rough measure of the saddle's energy from the gas. RPBE has no dispersion term, so can put a state that dispersion binds, as it does a large adsorbed molecule, far too high. The methods' agreement is therefore also counted without it."], "members": [{"member": "(001)-β2(2×4), at the two atoms of one dimer (bare As and bare As)", "note": "Its own record lists a doubt. ", "r²SCAN+rVV10": -0.83, "HSE06-D3(BJ)": -0.77, "rev-vdW-DF2": -0.62, "RPBE": -0.28}, {"member": "(110), at two bonded surface atoms (bare In and bare As)", "r²SCAN+rVV10": -0.88, "HSE06-D3(BJ)": -0.82, "rev-vdW-DF2": -0.73, "RPBE": -0.4, "ωB97M-V": -0.84}, {"member": "(111)B-2×2, at two atoms of one trimer (bare As and bare As)", "r²SCAN+rVV10": -0.31, "HSE06-D3(BJ)": -0.29, "rev-vdW-DF2": -0.22, "RPBE": 0.1}], "agreement": {"margin": 0.03, "all methods but RPBE": {"on_each_member's_sign": {"agree": 3, "disagree": 0}, "on_each_pair's_order": {"agree": 3, "disagree": 0}}, "all methods": {"on_each_member's_sign": {"agree": 2, "disagree": 1}, "on_each_pair's_order": {"agree": 3, "disagree": 0}}, "HSE06-D3(BJ) against r²SCAN+rVV10": {"on_each_member's_sign": {"agree": 3, "disagree": 0}, "on_each_pair's_order": {"agree": 3, "disagree": 0}, "mean_difference": 0.0467, "mean_absolute_difference_as_percent_of_the_mean_size": 6.9, "mean_absolute_difference_in_changes_between_members_as_percent_of_their_mean_size": 7.0}, "rev-vdW-DF2 against r²SCAN+rVV10": {"on_each_member's_sign": {"agree": 3, "disagree": 0}, "on_each_pair's_order": {"agree": 3, "disagree": 0}, "mean_difference": 0.15, "mean_absolute_difference_as_percent_of_the_mean_size": 22.3, "mean_absolute_difference_in_changes_between_members_as_percent_of_their_mean_size": 21.1}, "RPBE against r²SCAN+rVV10": {"on_each_member's_sign": {"agree": 2, "disagree": 1}, "on_each_pair's_order": {"agree": 3, "disagree": 0}, "mean_difference": 0.48, "mean_absolute_difference_as_percent_of_the_mean_size": 71.3, "mean_absolute_difference_in_changes_between_members_as_percent_of_their_mean_size": 24.6}}}, {"quantity": "the reaction energy, in eV", "methods_and_checks": ["Plane-wave PAW DFT on slabs in the DFT code, with no zero-point terms. A learned potential proposed the structures, r²SCAN+rVV10 converged them, and any other method is a single point on those. This sort of step missed our check against measurements. Against 3 measured activation energies of hydrides' and HCl's sticking on Si(001) and Ge(001), with zero-point terms added and the lowest of our mechanisms for each, r²SCAN+rVV10 was off by 0.33 eV on average (98% of their mean size), and too low in each. On the same structures the error was 0.26 eV (77%) in HSE06-D3(BJ), 0.21 eV (62%) in rev-vdW-DF2, 0.19 eV (57%) in RPBE. An apparent activation energy of sticking is only a rough measure of the saddle's energy from the gas. RPBE has no dispersion term, so can put a state that dispersion binds, as it does a large adsorbed molecule, far too high. The methods' agreement is therefore also counted without it."], "members": [{"member": "(001)-β2(2×4), at the two atoms of one dimer (bare As and bare As)", "note": "Its own record lists a doubt. ", "r²SCAN+rVV10": 0.24, "HSE06-D3(BJ)": 0.32, "rev-vdW-DF2": 0.34, "RPBE": 0.7}, {"member": "(110), at two bonded surface atoms (bare In and bare As)", "r²SCAN+rVV10": -0.15, "HSE06-D3(BJ)": -0.05, "rev-vdW-DF2": -0.02, "RPBE": 0.27, "ωB97M-V": -0.13}, {"member": "(111)B-2×2, at two atoms of one trimer (bare As and bare As)", "r²SCAN+rVV10": 0.4, "HSE06-D3(BJ)": 0.47, "rev-vdW-DF2": 0.46, "RPBE": 0.82}], "agreement": {"margin": 0.03, "all methods but RPBE": {"on_each_member's_sign": {"agree": 2, "disagree": 0, "too_close_to_tell": 1}, "on_each_pair's_order": {"agree": 3, "disagree": 0}}, "all methods": {"on_each_member's_sign": {"agree": 2, "disagree": 1}, "on_each_pair's_order": {"agree": 3, "disagree": 0}}, "HSE06-D3(BJ) against r²SCAN+rVV10": {"on_each_member's_sign": {"agree": 3, "disagree": 0}, "on_each_pair's_order": {"agree": 3, "disagree": 0}, "mean_difference": 0.0833, "mean_absolute_difference_as_percent_of_the_mean_size": 31.6, "mean_absolute_difference_in_changes_between_members_as_percent_of_their_mean_size": 5.5}, "rev-vdW-DF2 against r²SCAN+rVV10": {"on_each_member's_sign": {"agree": 2, "disagree": 0, "too_close_to_tell": 1}, "on_each_pair's_order": {"agree": 3, "disagree": 0}, "mean_difference": 0.0967, "mean_absolute_difference_as_percent_of_the_mean_size": 36.7, "mean_absolute_difference_in_changes_between_members_as_percent_of_their_mean_size": 12.7}, "RPBE against r²SCAN+rVV10": {"on_each_member's_sign": {"agree": 2, "disagree": 1}, "on_each_pair's_order": {"agree": 3, "disagree": 0}, "mean_difference": 0.433, "mean_absolute_difference_as_percent_of_the_mean_size": 164.6, "mean_absolute_difference_in_changes_between_members_as_percent_of_their_mean_size": 7.3}}}]}